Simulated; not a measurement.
{"formula": "MnAu2Zn3", "space_group": "Cmmm", "property": "magnetocrystalline anisotropy and orbital moments", "method": {"name": "r²SCAN with spin–orbit coupling, in the projected form, by second variation, summed by tetrahedra", "program": "dft", "known_error": "On 20 ferromagnetic metals in our tests, given their measured structures and orders, it had the measured easy direction for 16 and the anisotropy constant within a factor of two for 10, but another order can reverse its sign. r²SCAN has no unique form for spins that can tilt. On 60 random magnets with small cells, in the DFT code but with smearing, older PAW data and coarser k-meshes, the spin–orbit part in its multicollinear form, which we trust less, differed from the projected form's by a median of 21%, and had the other sign for 6. In the projected form, second variation came within 10% of self-consistent runs for 56 of the 58 of those that had both."}, "notes": ["In the calculated order, spins are opposed in all of the Mn–Mn pairs at 3.88 Å and in none at 3.93 Å. The real crystal's pattern can be another.", "With so heavy an element, second variation can be a third off a self-consistent result.", "The anisotropy is for 0 K, and includes the dipolar energy. We haven't tested the orbital moments against measurements.", "The remaining notes are on the crystal's structure and ground state.", "r²SCAN can give a metal moments that are too large, or that the real one lacks, and can choose the wrong order."], "structure": {"cell": {"a": 3.928, "b": 11.969, "c": 3.877}, "sites": [["Mn", "2a", 0, 0, 0], ["Au", "4i", 0, 0.3388, 0], ["Zn", "2c", 0.5, 0, 0.5], ["Zn", "4j", 0, 0.1651, 0.5]], "relaxed_in": "r²SCAN", "starting_structure": "a calculated one from the Alexandria database"}, "values": {"anisotropy_constant_MJ_per_m3": 0.44, "anisotropy_energy_meV_per_magnetic_atom": 0.25, "easy_axis": "a", "hard_axis": "b", "direction_is_clear_of_the_k_point_error": true, "orbital_moments_μB": {"spins along a": {"Mn": 0.008, "Au": 0.023}, "spins along c": {"Mn": 0.003, "Au": 0.02}}}, "ground_state": {"method": "r²SCAN", "program": "dft", "energy_above_hull_meV_per_atom": 25, "magnetic_order": "antiferromagnetic"}, "notes_on_the_results": {"notes": ["Spin–orbit coupling is added to the collinear state by second variation. In r²SCAN the spin moments within atomic spheres are Mn ±3.94, Au ±0.06 μB.", "The easiest direction is a. Spins along c cost 0.251 meV per magnetic atom more, and along b, the hardest, 0.491. The barrier between the first two is K = 0.44 MJ/m³, to within about 0.06 from the k-points and how they are summed.", "In meV per magnetic atom, the energy along c less that along a is made of +0.140 from spin–orbit coupling in second variation with smearing, +0.039 from removing the smearing and +0.071 from the dipolar fields between the atoms (without a sample's shape). Half the change in each element's spin–orbit energy is Mn −0.063, Au +0.187, Zn −0.044. That splits what two elements cause together equally between them, and would add up to the first part if second order were exact. Here the shares add up to +0.080, which is far from it, so they are at best a rough guide to which element causes the anisotropy.", "Orbital moments are means over a site's atoms, projected on orthogonalised (Löwdin) atomic orbitals, in second variation, and positive where parallel to the atom's spin.", "The dipolar part is summed over the spin density of the run without spin–orbit coupling. It leaves out each atom's field on itself, taking an atom to be all the points that lie nearest to it. With touching spheres as the atoms, it would be +0.069 meV per magnetic atom, in place of +0.071.", "In its projected form, r²SCAN sees the spin density only along the direction that is being tested, so a tilt of the spins away from that direction has no exchange field.", "The finest k-mesh has 10,125 points. The directions' energies are summed on it by tetrahedra, which have no smearing but converge more slowly with the k-mesh. The density, the spin and orbital moments and the elements' shares have a Gaussian smearing of 0.1 eV. The PAW data and the cutoff, of 528 eV, are the defaults of the DFT code."]}, "run_times": {"this_property": ["r²SCAN single point (12 atoms, 375 k-points, spin-polarised): 25 s on 8 vCPUs (Intel Xeon).", "NumPy and SciPy, dipolar sum over the spin density: 6 s on 8 vCPUs (Intel Xeon).", "r²SCAN single point with force-theorem magnetic anisotropy, continued from the converged state, 2 runs (12 atoms, 375 k-points, spin-polarised): 10 min (3,000-point k-mesh for the non-self-consistent bands) and 22 min (10,125-point k-mesh for the non-self-consistent bands) on 8 vCPUs (Intel Xeon).", "Together these used 4.3 vCPU-hours."]}}